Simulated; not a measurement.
{"formula": "ScGa2", "space_group": "Cmmm", "property": "surface energy and work function", "of": {"face": "(1 1 0)", "termination": "half a plane of Ga, with Ga at 0.69 Å and Sc at 1.35 Å beneath it as cut"}, "method": {"name": "r²SCAN on a slab", "program": "dft", "known_error": "In our r²SCAN tests, work functions were 0.2 eV too low on average and up to 0.7 (37 faces of 16 crystals), and five elements' mean surface energies within 21% of measurement; compounds' are untested."}, "notes": ["The surface stress is rough: in our test on one face of a metal, it went from 0.8 to 1.9 N/m with the mesh and the thickness.", "The cut leaves half of one plane on each side, and a face that ends in a whole plane can have very different values.", "The cut breaks 25.6 Ga–Ga (2.74 to 3.04 Å), 22.0 Sc–Ga (2.80 to 2.92 Å) and 3.7 Sc–Sc (3.19 Å) bonds per nm², for the two new faces together.", "The slab is bare and stoichiometric. A learned potential (PET-OMat) chose its cut and starting positions, from which r²SCAN relaxed it. A reconstruction may have been missed, and no other thickness was tried.", "The remaining notes are on the crystal's structure and ground state.", "A real form can lie above another if it is made at high pressure or temperature. DFT can also misrank two forms, as r²SCAN puts rutile above anatase, and hcp Co above bcc."], "structure": {"cell": {"a": 4.078, "b": 12.599, "c": 4.123}, "sites": [["Sc", "4i", 0, 0.3473, 0], ["Ga", "2a", 0, 0, 0], ["Ga", "2c", 0.5, 0, 0.5], ["Ga", "4j", 0, 0.1772, 0.5]], "relaxed_in": "r²SCAN", "starting_structure": "a calculated one from the Materials Project", "slab": {"atoms": 48, "thickness_A": 15.5, "surface_cell": {"a": 4.12, "b": 13.24, "gamma": 90.0}}}, "values": {"surface_energy_J_per_m2": 1.35, "work_function_eV": 4.33, "tensile_surface_stress_averaged_over_directions_N_per_m": 1.5, "outer_atoms_move_out_from_slab_middle_A": {"Ga": 0.0}}, "ground_state": {"method": "r²SCAN", "program": "dft", "energy_above_hull_meV_per_atom": 50, "magnetic_order": "none"}, "notes_on_the_results": {"notes": ["Another cut of this face gives 1.36 J/m², as the mean of its two sides.", "The remaining notes are on the crystal's structure and ground state.", "The crystal lies 50 meV per atom above another structure of this formula, a measured one (COD 1523235) in space group Imma."]}, "run_times": {"this_property": ["The learned potential PET-OMat, first guess at the structure, which DFT may not use (6 atoms): 7 s on 4 vCPUs (Intel Xeon).", "The learned potential PET-OMat, screening and relaxations of candidate slabs, 3 runs (at most 112 atoms): from 51 s (1 face) to 2.8 min (13 faces) on 16 vCPUs, summing to 4.5 min.", "r²SCAN relaxation in a fixed cell, 5 runs (cell with vacuum): from 15 s (18 atoms, 81 k-points, 4 steps) to 1.9 min (48 atoms, 27 k-points, 6 steps) on 16 vCPUs, summing to 5.0 min.", "r²SCAN single point, 10 runs: from 7 s (6 atoms, 2,142 k-points) to 78 s (24 atoms, 126 k-points, cell with vacuum) on 16 vCPUs, summing to 5.7 min.", "Together these used 4.1 vCPU-hours.", "These runs were for 5 cuts of its faces together."]}}